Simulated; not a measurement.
{"reaction": "[In(NH₃)₄(H₂O)₂]³⁺ + NH₃ ⇌ [In(NH₃)₅(H₂O)]³⁺ + H₂O", "what": "Binding of NH₃, to give In(III) with 5 × ammonia, at a net charge of +3", "ligand": {"name": "ammonia", "as_a_neutral_molecule": "NH₃", "SMILES_without_its_movable_protons,_and_with_its_donors_numbered": "[NH3:1]"}, "about": "An equilibrium in water at 25 °C and infinite dilution, of the sort that decides what wet etches, cleans and polishes dissolve and keep in solution. A complex here has one central atom, and is given in its lowest form found, with whatever number of bound waters that has. Ions and ligands are crossed to fill series, so many of these species would really precipitate, polymerise or react further, or form too slowly to be seen, and none of that is considered.", "series": ["Binding of NH₃, to give M(III) with 5 × ammonia, at a net charge of +3", "Binding of L, with a charge of 0, to give In(III) with 5 × L, at a net charge of +3", "Binding of NH₃, to give In(III) with n × ammonia, at a net charge of +3"], "method": {"solvent": "There are two models of the water, both inside a continuum. The fuller one gives each solute 12 explicit outer waters, beyond any that are bound to its centre. The other has no outer waters. The continuum has no hydrogen bonds, and hydrates small or highly charged ions too weakly, so without outer waters a reaction that neutralises charge is often too favourable by many powers of ten.", "structures": "The learned potential OrbMol-v2, with a cheap continuum and corrections from DFT, searched the number of bound waters, the donors, the protons' places, the shape and the conformation. The lowest forms were then relaxed in B3LYP-D4 by PySCF, in C-PCM water with SMD's radii, with def2-SVP on H to F, def2-TZVP on heavier atoms (less the main groups' f functions), and diffuse functions on N, chalcogens and halogens. They were ranked by their free energy in ωB97M-V, the main method, less 8 kJ/mol for each bound water, which is our estimate of its gain from outer waters. The lowest was given outer waters, as were any close second and any likely form with one or two more bound waters, which may last only among outer ones. The lowest of those was then taken, by that method and the potential's vibrations, or by DFT's own where those were in doubt. It's used in every method. The model with no outer waters uses the form from which that cluster was begun, which needn't be its own lowest. Except under its clusters, a species is described below as it is with no outer waters.", "outer_waters": "The learned potential searched about 250 arrangements of the outer waters on that form, and B3LYP-D4 relaxed the whole of the likeliest cluster in which the solute keeps its protons and ligands. Its vibrations are from one-sided differences of DFT's forces, less the potential's estimate of their anharmonic error. A solute X has the chemical potential of X(H₂O)₁₂, less that of (H₂O)₁₂ at a twelfth of the liquid's concentration. One minimum so stands for the liquid's many arrangements. Bound waters may come off as it relaxes, which leaves more than 12 outer ones, and those further ones are subtracted at water's own chemical potential. The solute's conformation isn't searched again among the waters, so it may keep an inner hydrogen bond that they would really open. A free ligand, or an ion with only water's ligands, usually has the mean of two or three independent searches. Any CCSD(T) value with outer waters is ωB97M-V's, plus what CCSD(T) changes in the reaction without them, in which each proton is for this counted as H₃O⁺ less H₂O. There is none if a species has another form among the waters.", "free_energies": "All methods share the terms for nuclear motion: a rigid rotor with B3LYP-D4's unscaled harmonic vibrations, from differences of its forces, with Grimme's free-rotor entropy for modes under about 100 cm⁻¹. Small imaginary wavenumbers, which waters' nearly free turns often give, count as real. The terms include the spin's multiplicity and the symmetry number, which for a complex and its clusters is that of its donors on the nearest ideal polyhedron, halved if it's chiral and its ligand isn't. A linear complex has the whole molecule's, if that is larger. Other forms, conformers and orbital degeneracy aren't counted. Solutes are at 1 mol/L, and water is the pure liquid.", "energies": "Final energies are single points by PySCF, in the def2-TZVPD basis with density fitting, in SMD's continuum of water at 25 °C, with SMD18's radii for Br and I and at least 2 Å for each metal. Elements past Kr have def2's scalar-relativistic core potentials, and there is no other relativity, no spin–orbit coupling and no counterpoise correction. The second continuum is C-PCM, with 1.2 times the van der Waals radii (1.32 Å for H, and at least 2.4 Å for metals) and no surface tensions. The values in a vacuum are on the same structures. There most ions with two or more negative charges don't bind their last electrons, which only the basis holds in. CCSD(T) is a composite estimate of its basis limit in a vacuum, with ωB97M-V's solvation energy added: Hartree–Fock in quadruple zeta, MP2's correlation extrapolated from triple and quadruple zeta (both by PySCF), and Psi4's DLPNO-CCSD(T) less its local MP2 in triple zeta, with its normal cut-offs, but for a tight one on pairs and looser ones on triples. The bases are jun-cc-pV(n+d)Z for H, B to F and Al to Cl, cc-pwCVnZ for the d block, and aug-cc-pwCVnZ less its highest diffuse shell for the heavier p block, with core potentials from Cu on. The d block's outer cores and the heavier p block's d shells are correlated, and other cores are frozen. On 14 small reactions of ours, the local approximation was 0.014 eV (0.6% of their mean size) from canonical CCSD(T) on average, and at most 0.04 eV (3%), and bound every complex a little too weakly.", "water": "With outer waters, a water molecule's chemical potential is the step from (H₂O)₁₂ to (H₂O)₁₃, by the means of about 16 searches of each. Without them, it's that of one molecule in the continuum, at 55.34 mol/L.", "properties": "Charges, spins and Wiberg's bond orders are of ωB97M-V's orbitals in SMD, in intrinsic atomic orbitals that are built on the free atoms' Hartree–Fock orbitals. The frontier levels are that calculation's too, where the lowest empty one is often a diffuse state, and the dipole is about the centre of mass.", "tests": "Of 464 species that were searched again with twice the starts, 13 came out over 14 kJ/mol lower with outer waters, which is 2.5 powers of ten in a constant, and 13 as much higher. The largest fall was 25 kJ/mol. Of 925 searches of outer waters on ions that had several, 1 ended over 25 kJ/mol above their middle one, or the lower of two. Such a stray is left out, but wouldn't be noticed in a complex with a ligand, which nearly always has only one. In 189 reactions with no outer waters, ωB97M-V/def2-QZVPPD was 2.9 kJ/mol from the main method on average (4.2% of their free energies' mean size). In 189 reactions with no outer waters, ωB97M-V by Psi4 was 0.9 kJ/mol from the main method on average (1.3% of their free energies' mean size).", "runs": "The runs below include those on rival forms, whose warnings needn't apply to the forms that are used."}, "results": [{"model": "with 12 outer waters", "equation": "[In(NH₃)₄(H₂O)₂]³⁺ + NH₃ ⇌ [In(NH₃)₅(H₂O)]³⁺ + H₂O", "known_error": "Against 553 binding constants that were measured, or follow from measured constants, ωB97M-V's values with 12 outer waters were 2.5 powers of ten off on average (50% of their mean size), with a mean error of +1.8. The other methods' average misses were: PBE0-D3(BJ) 3.3, r²SCAN-D4 2.9, CCSD(T) 2.5 (on 131). Between like-charged cases that differ only in the ion or the ligand, the 2741 changes were off by 67% of their measured mean size, and 92% of the 1754 of a power of ten or more had the right sign. Within one oxidation state, the 2708 changes were off by 67% of their measured mean size, and 92% of the 1736 of a power of ten or more had the right sign. The check of ωB97M-V, whose marks were 2 powers of ten, 50% and 85%, was missed. For the 270 with a ligand that we class, like this one, as binding by one donor, the mean error was +0.3, with a standard deviation of 1.9. For the 17 with this ion, the mean error was +0.4, with a standard deviation of 2.4. For the 23 with this ligand, the mean error was +1.3, with a standard deviation of 1.1. Too few have this case's charges to give an error for those.", "scatter": "Independent searches of one solute's outer waters scatter by about 6 kJ/mol, which here is a standard deviation of about 1.5 in the value.", "log₁₀ K of binding": {"ωB97M-V": 2.6, "PBE0-D3(BJ)": 3.3, "r²SCAN-D4": 3.3, "CCSD(T)": 2.8}, "agreement": "The 4 methods agree in sign, and span 0.7, or 27% of ωB97M-V's value. They share the structures and the model of the water, whose errors aren't in that spread."}, {"model": "with no outer waters", "equation": "[In(NH₃)₄(H₂O)₂]³⁺ + NH₃ ⇌ [In(NH₃)₅(H₂O)]³⁺ + H₂O", "known_error": "Against 553 binding constants that were measured, or follow from measured constants, ωB97M-V's values with no outer waters were 9.3 powers of ten off on average (185% of their mean size), with a mean error of +9.3. The other methods' average misses were: PBE0-D3(BJ) 10.0, r²SCAN-D4 10.1, LC-ωPBE-D3(BJ) 10.4, CCSD(T) 9.1 (on 188). Between like-charged cases that differ only in the ion or the ligand, the 2741 changes were off by 121% of their measured mean size, and 93% of the 1754 of a power of ten or more had the right sign. Within one oxidation state, the 2708 changes were off by 120% of their measured mean size, and 93% of the 1736 of a power of ten or more had the right sign. The check of ωB97M-V, whose marks were 2 powers of ten, 50% and 85%, was missed. For the 270 with a ligand that we class, like this one, as binding by one donor, the mean error was +6.9, with a standard deviation of 5.1. For the 17 with this ion, the mean error was +11.2, with a standard deviation of 5.1. For the 23 with this ligand, the mean error was +3.0, with a standard deviation of 1.5. Too few have this case's charges to give an error for those.", "log₁₀ K of binding": {"ωB97M-V": 3.9, "PBE0-D3(BJ)": 4.7, "r²SCAN-D4": 4.1, "LC-ωPBE-D3(BJ)": 4.8, "CCSD(T)": 4.1}, "agreement": "The 5 methods agree in sign, and span 0.9, or 23% of ωB97M-V's value. They share the structures and the model of the water, whose errors aren't in that spread.", "in_another_continuum": {"ωB97M-V in C-PCM": 5.2}}], "free_energy's_parts_kJ_per_mol": {"ωB97M-V energy in a vacuum": -60.4, "ωB97M-V SMD solvation": 18.4, "B3LYP-D4 nuclear motion, with spin and symmetry": 19.5, "total with no outer waters": -22.5, "ωB97M-V change to the model with outer waters": 7.6, "total with 12 outer waters": -14.9}, "species": [{"species": "[In(NH₃)₄(H₂O)₂]³⁺", "spin": "singlet", "coordination_number": 6, "shape": "octahedral", "opposite_each_other": ["H₂O and NH₃", "H₂O and NH₃", "NH₃ and NH₃"], "bonds_to_the_centre": [{"donor": "NH₃", "B3LYP-D4_lengths_Å": [2.242, 2.243, 2.249, 2.249], "ωB97M-V_bond_orders": [0.39, 0.39, 0.38, 0.38]}, {"donor": "H₂O", "B3LYP-D4_lengths_Å": [2.305, 2.305], "ωB97M-V_bond_orders": [0.27, 0.27]}], "ωB97M-V_charges_e": {"In": 1.65, "NH₃, on average": 0.25, "H₂O, on average": 0.17}, "most_positive_proton": {"on": "O", "ωB97M-V_charge_e": 0.438, "B3LYP-D4_bond_length_Å": 0.972}, "ωB97M-V_levels_eV": {"highest filled": -11.716, "lowest empty": -0.009}, "ωB97M-V_dipole_D": 0.1, "ωB97M-V_SMD_solvation_energy_kJ_per_mol": -1812.8, "CCSD_T1_diagnostic": 0.0099, "B3LYP-D4_zero_point_energy_kJ_per_mol": 530.1, "symmetry_number": 2, "searched": {"relaxations by the learned potential": 440, "constitutions ranked by DFT": 15, "forms that DFT began to relax": 10}, "other_forms": [{"form": "[In(NH₃)₄(H₂O)]³⁺", "spin": "singlet", "shape": "trigonal bipyramidal", "donors": {"NH₃": 4, "H₂O": 1}, "free_energy_above_it_with_no_outer_waters_kJ_per_mol": {"ωB97M-V": 21.8, "PBE0-D3(BJ)": 18.5, "r²SCAN-D4": 25.8, "LC-ωPBE-D3(BJ)": 17.4}}], "its_clusters_with_outer_waters": [{"hydrogen_bonds_given_to_the_outer_waters": 13, "hydrogen_bonds_taken_from_them": 1, "ωB97M-V_charge_on_them_e": 0.59, "B3LYP-D4_bonds_to_the_centre_Å": {"NH₃": [2.243, 2.245, 2.249, 2.254], "H₂O": [2.273, 2.299]}, "ωB97M-V_chemical_potential_less_that_with_no_outer_waters_kJ_per_mol": -11.9}]}, {"species": "NH₃", "spin": "singlet", "most_positive_proton": {"on": "N", "ωB97M-V_charge_e": 0.304, "B3LYP-D4_bond_length_Å": 1.023}, "ωB97M-V_most_negative_donor's_charge_e": -0.91, "ωB97M-V_levels_eV": {"highest filled": -10.225, "lowest empty": 1.528}, "ωB97M-V_dipole_D": 2.06, "ωB97M-V_SMD_solvation_energy_kJ_per_mol": -13.8, "CCSD_T1_diagnostic": 0.0081, "B3LYP-D4_zero_point_energy_kJ_per_mol": 88.7, "symmetry_number": 3, "searched": {"relaxations by the learned potential": 88, "constitutions ranked by DFT": 1, "forms that DFT began to relax": 1}, "its_clusters_with_outer_waters": [{"hydrogen_bonds_given_to_the_outer_waters": 0, "hydrogen_bonds_taken_from_them": 1, "ωB97M-V_charge_on_them_e": -0.11, "ωB97M-V_chemical_potential_less_that_with_no_outer_waters_kJ_per_mol": 13.4}, {"hydrogen_bonds_given_to_the_outer_waters": 0, "hydrogen_bonds_taken_from_them": 1, "ωB97M-V_charge_on_them_e": -0.12, "ωB97M-V_chemical_potential_less_that_with_no_outer_waters_kJ_per_mol": 7.4}, {"hydrogen_bonds_given_to_the_outer_waters": 1, "hydrogen_bonds_taken_from_them": 1, "ωB97M-V_charge_on_them_e": -0.1, "ωB97M-V_chemical_potential_less_that_with_no_outer_waters_kJ_per_mol": 12.0}]}, {"species": "[In(NH₃)₅(H₂O)]³⁺", "spin": "singlet", "coordination_number": 6, "shape": "octahedral", "opposite_each_other": ["H₂O and NH₃", "NH₃ and NH₃", "NH₃ and NH₃"], "bonds_to_the_centre": [{"donor": "NH₃", "B3LYP-D4_lengths_Å": [2.264, 2.267, 2.268, 2.27, 2.271], "ωB97M-V_bond_orders": [0.37, 0.37, 0.37, 0.37, 0.37]}, {"donor": "H₂O", "B3LYP-D4_lengths_Å": [2.333], "ωB97M-V_bond_orders": [0.25]}], "ωB97M-V_charges_e": {"In": 1.62, "NH₃, on average": 0.24, "H₂O": 0.16}, "most_positive_proton": {"on": "O", "ωB97M-V_charge_e": 0.436, "B3LYP-D4_bond_length_Å": 0.972}, "ωB97M-V_levels_eV": {"highest filled": -11.372, "lowest empty": 0.032}, "ωB97M-V_dipole_D": 1.95, "ωB97M-V_SMD_solvation_energy_kJ_per_mol": -1777.4, "CCSD_T1_diagnostic": 0.0097, "B3LYP-D4_zero_point_energy_kJ_per_mol": 567.4, "symmetry_number": 4, "searched": {"relaxations by the learned potential": 440, "constitutions ranked by DFT": 8, "forms that DFT began to relax": 11}, "other_forms": [{"form": "[In(NH₃)₅]³⁺", "spin": "singlet", "shape": "trigonal bipyramidal", "donors": {"NH₃": 5}, "free_energy_above_it_with_no_outer_waters_kJ_per_mol": {"ωB97M-V": 15.9, "PBE0-D3(BJ)": 12.1, "r²SCAN-D4": 18.8, "LC-ωPBE-D3(BJ)": 11.7}}], "B3LYP-D4_harmonic_wavenumbers_cm⁻¹": "37 43 51 71 84 94 98 106 116 128 132 142 148 168 188 265 305 362 384 385 401 470 586 586 589 600 620 630 636 640 644 648 672 1231 1231 1232 1234 1236 1575 1575 1577 1578 1578 1579 1581 1581 1583 1585 1592 3440 3441 3442 3443 3445 3550 3552 3552 3552 3552 3553 3554 3554 3554 3555 3737 3812", "B3LYP-D4_atoms_Å": "In 0.000 0.000 0.000; N -1.740 1.176 -0.854; H -2.066 1.904 -0.210; H -1.493 1.645 -1.731; H -2.544 0.573 -1.055; N 0.824 -0.345 -2.085; H 0.561 0.407 -2.730; H 1.847 -0.400 -2.093; H 0.472 -1.220 -2.486; N 1.226 1.871 0.349; H 2.097 1.675 0.854; H 0.711 2.564 0.902; H 1.488 2.327 -0.531; N 1.572 -1.405 0.843; H 1.872 -1.120 1.780; H 1.220 -2.364 0.921; H 2.413 -1.442 0.259; N -0.958 0.064 2.058; H -1.472 -0.798 2.260; H -0.258 0.175 2.798; H -1.622 0.838 2.158; O -1.328 -1.856 -0.483; H -0.875 -2.716 -0.461; H -2.119 -1.967 0.072", "its_clusters_with_outer_waters": [{"hydrogen_bonds_given_to_the_outer_waters": 9, "hydrogen_bonds_taken_from_them": 1, "ωB97M-V_charge_on_them_e": 0.39, "B3LYP-D4_bonds_to_the_centre_Å": {"NH₃": [2.264, 2.268, 2.272, 2.272, 2.282], "H₂O": [2.283]}, "ωB97M-V_chemical_potential_less_that_with_no_outer_waters_kJ_per_mol": -2.4}], "the_first_cluster's_B3LYP-D4_atoms_Å": "In 0.000 0.000 0.000; N -1.664 1.177 -1.026; H -2.163 1.756 -0.338; H -1.311 1.798 -1.759; H -2.356 0.559 -1.458; N 1.153 0.097 -1.956; H 1.516 1.035 -2.145; H 1.950 -0.555 -1.956; H 0.557 -0.158 -2.748; N 0.921 1.905 0.830; H 1.543 1.674 1.620; H 0.207 2.552 1.175; H 1.476 2.413 0.136; N 1.595 -1.328 0.913; H 2.142 -0.810 1.611; H 1.177 -2.134 1.386; H 2.240 -1.694 0.201; N -1.296 -0.219 1.843; H -1.904 -1.039 1.767; H -0.750 -0.320 2.710; H -1.907 0.602 1.947; O -0.945 -1.931 -0.767; H -0.913 -2.636 -0.059; H -1.927 -1.801 -0.923; O -3.653 -4.119 0.327; H -4.215 -4.216 1.111; H -2.729 -4.121 0.669; O 0.673 -3.493 -2.374; H 0.389 -3.627 -3.290; H 0.014 -2.884 -1.965; O 0.624 -5.517 -0.495; H 0.709 -4.869 -1.235; H 1.529 -5.666 -0.182; O 2.505 0.668 3.012; H 3.233 0.937 3.591; H 1.804 0.319 3.609; O 3.004 -2.242 -1.610; H 3.809 -2.551 -2.052; H 2.267 -2.777 -1.985; O -3.572 -1.667 -0.879; H -3.761 -2.559 -0.498; H -3.976 -1.624 -1.782; O 0.359 -0.412 4.375; H 0.530 -1.292 4.747; H -0.005 0.101 5.115; O -0.953 -3.926 1.013; H -0.617 -3.775 1.910; H -0.335 -4.576 0.584; O -4.879 0.424 0.254; H -4.406 -0.392 -0.059; H -5.673 0.111 0.713; O -4.718 -1.147 -3.301; H -4.909 -0.204 -3.067; H -4.095 -1.104 -4.042; O -3.121 2.144 1.452; H -3.558 2.890 1.887; H -3.847 1.571 1.107; O -5.290 1.367 -2.321; H -4.613 2.039 -2.494; H -5.177 1.129 -1.370"}], "run_times": ["a search by a learned potential (OrbMol-v2, with a cheap continuum), with single points by B3LYP-D4 in C-PCM water in PySCF, 2 runs (27 to 29 atoms): 256 to 278 s each on 16 vCPUs (AMD EPYC).", "relaxation of the likeliest forms by B3LYP-D4 in C-PCM water, in PySCF, 4 runs (26 to 29 atoms): 54 to 944 s each on 8 vCPUs (AMD EPYC, Intel Xeon).", "a search by a learned potential (OrbMol-v2, with a cheap continuum), with single points and forces by B3LYP-D4 in C-PCM water in PySCF, 2 runs (27 to 29 atoms): 240 to 295 s each on 16 vCPUs (AMD EPYC, Intel Xeon).", "a search by a learned potential (OrbMol-v2, with a cheap continuum), with single points by B3LYP-D4 in C-PCM water in PySCF, 2 runs (3 to 4 atoms): 18 to 19 s each on 8 vCPUs (AMD EPYC, Intel Xeon).", "relaxation of the likeliest forms by B3LYP-D4 in C-PCM water, in PySCF, 2 runs (3 to 4 atoms): 17 to 23 s each on 4 vCPUs (AMD EPYC).", "vibrations by B3LYP-D4 in C-PCM water, in PySCF, 2 runs (3 to 4 atoms): 5 to 7 s each on 4 vCPUs (AMD EPYC).", "def2-TZVPD single points in PySCF, in four functionals in SMD water, and in ωB97M-V also in C-PCM and a vacuum, 10 runs (3 to 24 atoms): 11 to 461 s each on 4 vCPUs (AMD EPYC).", "vibrations by B3LYP-D4 in C-PCM water, in PySCF, 4 runs (20 to 24 atoms): 257 to 413 s each on 16 vCPUs (AMD EPYC).", "a search for forms with more bound waters by a learned potential (OrbMol-v2, with a cheap continuum), with single points by B3LYP-D4 in C-PCM water in PySCF, 2 runs (26 to 27 atoms): 55 to 69 s each on 8 vCPUs (AMD EPYC).", "a search of outer waters by a learned potential (OrbMol-v2, with a cheap continuum), 5 runs (40 to 60 atoms): 514 to 1,388 s each on 32 vCPUs (AMD EPYC).", "relaxation with outer waters by B3LYP-D4 in C-PCM water, in PySCF, 5 runs (40 to 60 atoms): 252 to 1,464 s each on 16 vCPUs (AMD EPYC, Intel Xeon).", "vibrations with outer waters by B3LYP-D4 in C-PCM water, in PySCF, 8 runs (40 to 60 atoms): 763 to 3,544 s each on 32 vCPUs (AMD EPYC).", "def2-TZVPD single points in PySCF, in three functionals in SMD water, 2 runs (59 to 60 atoms): 1,127 to 1,445 s each on 16 vCPUs (AMD EPYC).", "def2-TZVPD single points in PySCF, in three functionals in SMD water, 3 runs (40 atoms): 663 to 699 s each on 8 vCPUs (AMD EPYC)."]}